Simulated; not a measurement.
{"material": "amorphous W₃₃Ti₁₆Te₅₁ oxide", "family": "optical oxide films and glasses", "design": {"base": "Te", "second": "Ti", "second_percent": 16, "third": "W", "third_percent": 33, "fourth": null, "fourth_percent": 0}, "nominal_atomic_percent": {"O": 69.97, "Te": 15.32, "Ti": 4.8, "W": 9.91}, "method": "One cell of this glass, which learned potentials quenched from the melt and DFT then relaxed. One cell's values scatter about the glass's. Springs kept the hot anions from pairing. So fast a quench leaves more disorder than a real glass has, and the composition may really crystallise or unmix. VASP then calculated the cells in r²SCAN+rVV10 at one k-point, without spin. A cell counts as relaxed if no force is over 0.15 eV/Å. A learned potential proposes how the ions follow a strain or a field, and directions in which it slides are pinned. That can leave one cell's modulus a fifth too high. The moduli are Voigt's averages, an upper bound. Neighbours are counted within 1.32 times the cation's usual distance to its three nearest anions, and their means are over the cations. The mean bond length averages each kind of bond's median. The formation energy is from the elements' crystals and molecules, whose runs had their own cutoff and k-meshes, with no correction. The electrons' responses are plain r²SCAN's. The spectrum is of independent electrons on a finer mesh, with the empty bands raised by HSE06's shift. Tauc's line is fitted where α is 30,000 to 200,000 per cm, and no gap is given where it ends well below the cells' lowest transitions. The index is at 633 nm, from ε∞ in a finite field, with that spectrum's dispersion.", "check_against_measurements": {"summary": "Against measurements on dense films and bulk glasses of oxides and oxynitrides, this method's mean error, and its root-mean-square error in a change, were: density 1% low and 5% (45 cases); Young's modulus 18% low and 21% (29 cases); index 1% high and 3% (34 cases); dielectric constant κ 3% low and 37% (76 cases); Tauc gap 13% low and 23% (31 cases, and 1 with no value). Over amorphous materials of all sorts, they were 1% high and 2% for 50 bond lengths, and 1% high and 13% for 53 coordination numbers. No formation energy or thermal conductivity was compared.", "properties": {"density": {"bar": "met", "least_change_taken_as_resolved": "12%"}, "Young's modulus": {"bar": "missed, with an error in a change of 21% (23% among films), against a bar of 11% and 64% for predicting no change", "least_change_taken_as_resolved": "26%"}, "refractive index": {"bar": "missed, with an error in a change of 4.1% among films, against a bar of 3.5% and 19% for predicting no change", "least_change_taken_as_resolved": "7%"}, "dielectric constant κ": {"bar": "missed, with an error in a change of 37% (45% among films), against a bar of 15% and 90% for predicting no change", "least_change_taken_as_resolved": "57%"}, "Tauc gap": {"bar": "missed, with an error in a change of 23%, against a bar of 9% and 39% for predicting no change", "least_change_taken_as_resolved": "26%"}, "mean bond length": {"bar": "missed, with an error in a change of 2.7% among films, against a bar of 2% and 22% for predicting no change", "least_change_taken_as_resolved": "4%"}, "mean coordination number": {"bar": "missed, with an error in a change of 13% (15% among films), against a bar of 10% and 69% for predicting no change", "least_change_taken_as_resolved": "17%"}}}, "atoms_in_the_cell": {"O": 72, "Te": 16, "Ti": 5, "W": 10}, "density_g_per_cm3": 5.633, "youngs_modulus_gpa": 48.99, "mean_coordination": 4.677, "mean_bond_length_angstrom": 1.925, "formation_energy_ev_per_atom": -1.859, "static_dielectric_constant": 23.752, "refractive_index": 2.161, "tauc_gap_ev": 3.733, "bulk_modulus_gpa": 30.059, "shear_modulus_gpa": 19.941, "electronic_dielectric_constant": 4.393, "hse06_gap_between_levels_at_gamma_ev": 3.564, "failures": [], "structure_from_the_learned_potential": {"cubic_cell_side_angstrom": 11.645, "positions_angstrom": {"O": [[5.905, 7.695, 1.059], [1.218, 3.047, 4.465], [10.625, 8.858, 9.976], [1.276, 6.104, 4.676], [11.643, 7.12, 1.359], [2.743, 2.916, 7.471], [10.724, 7.081, 4.036], [7.23, 8.397, 10.3], [3.497, 3.922, 0.269], [0.855, 3.413, 0.699], [7.42, 11.584, 1.722], [1.133, 8.749, 3.27], [4.596, 2.409, 9.547], [9.007, 7.893, 0.438], [5.294, 4.508, 6.765], [8.49, 8.126, 5.045], [4.473, 6.975, 7.272], [8.142, 2.405, 1.483], [9.937, 0.638, 0.278], [2.253, 0.937, 5.444], [9.984, 1.474, 7.085], [10.103, 4.432, 4.868], [10.573, 6.79, 6.622], [0.229, 5.024, 2.48], [3.413, 9.271, 6.602], [4.853, 9.673, 3.781], [11.13, 0.84, 4.912], [2.299, 2.306, 2.386], [0.44, 4.713, 6.789], [4.986, 5.005, 1.965], [7.032, 4.078, 3.538], [8.653, 2.0, 4.268], [7.551, 0.908, 6.44], [8.247, 5.698, 10.309], [2.487, 10.329, 1.803], [4.038, 3.485, 4.664], [4.963, 6.15, 4.502], [6.902, 3.863, 8.78], [1.784, 5.807, 11.537], [9.067, 10.703, 8.604], [5.751, 5.979, 10.792], [0.173, 11.204, 9.875], [1.037, 0.733, 0.482], [1.986, 6.625, 7.869], [6.832, 11.389, 4.215], [2.662, 6.389, 2.297], [3.983, 4.934, 9.057], [10.18, 4.216, 8.833], [5.191, 10.379, 1.193], [7.178, 6.351, 6.709], [10.684, 2.375, 2.621], [11.545, 9.584, 0.697], [7.99, 10.946, 10.923], [2.171, 2.145, 10.234], [1.314, 4.347, 9.326], [0.717, 11.438, 7.21], [6.398, 1.352, 11.228], [7.606, 5.713, 1.246], [3.784, 1.01, 0.626], [11.031, 6.408, 10.78], [4.042, 0.663, 3.779], [8.553, 2.378, 10.423], [10.249, 9.691, 3.184], [10.175, 4.209, 11.614], [7.342, 9.056, 2.802], [5.319, 1.927, 7.167], [9.287, 10.685, 5.587], [1.447, 9.129, 8.558], [3.95, 8.532, 9.414], [7.411, 8.874, 7.704], [4.923, 11.306, 6.043], [6.212, 10.982, 8.957]], "Te": [[0.479, 10.303, 2.34], [5.783, 5.632, 8.268], [3.574, 10.832, 0.339], [5.938, 1.238, 5.444], [10.248, 8.862, 4.88], [3.569, 10.686, 4.814], [11.391, 1.196, 10.871], [3.875, 5.168, 5.641], [0.634, 1.496, 6.316], [6.852, 8.075, 6.118], [8.939, 3.378, 2.907], [3.653, 5.828, 0.677], [6.43, 5.78, 2.92], [6.297, 2.006, 8.82], [0.348, 5.698, 8.428], [11.412, 10.08, 8.391]], "Ti": [[2.505, 2.389, 0.456], [0.226, 5.241, 0.516], [1.046, 6.882, 2.977], [0.587, 3.214, 2.681], [2.888, 2.196, 4.121]], "W": [[6.995, 6.954, 11.561], [6.322, 10.403, 2.777], [10.666, 8.016, 11.576], [3.064, 8.194, 7.981], [7.934, 0.922, 0.273], [9.286, 0.823, 5.619], [3.004, 3.379, 9.099], [7.598, 10.008, 9.327], [9.089, 4.123, 10.208], [11.201, 5.7, 5.37]]}}, "structure_relaxed_by_dft": {"cubic_cell_side_angstrom": 11.582, "positions_angstrom": {"O": [[5.686, 7.604, 0.832], [1.142, 3.06, 4.488], [9.86, 8.993, 10.136], [1.531, 5.959, 4.471], [11.365, 7.056, 1.348], [2.775, 2.338, 7.363], [11.105, 7.255, 4.123], [7.243, 8.36, 10.116], [3.242, 3.776, 11.292], [0.717, 3.516, 0.696], [7.267, 11.261, 1.663], [1.56, 8.542, 2.793], [4.584, 1.886, 9.533], [8.615, 7.767, 0.665], [5.467, 4.831, 6.143], [8.89, 8.22, 5.006], [4.687, 7.01, 7.556], [8.015, 2.206, 1.803], [9.781, 0.268, 0.384], [1.928, 0.86, 5.302], [9.676, 1.75, 7.22], [10.261, 4.639, 5.181], [10.907, 7.054, 6.698], [11.478, 5.011, 2.527], [3.898, 9.245, 6.72], [4.797, 9.578, 4.165], [10.884, 1.192, 4.97], [2.163, 2.374, 2.333], [0.948, 5.0, 6.876], [4.684, 4.855, 1.524], [6.691, 4.038, 3.294], [8.38, 2.207, 4.522], [7.386, 0.671, 6.415], [8.122, 5.728, 10.124], [2.314, 9.917, 0.596], [3.921, 3.282, 4.632], [4.37, 5.96, 3.943], [7.063, 3.497, 9.366], [1.339, 5.742, 10.87], [9.476, 11.13, 8.777], [5.54, 6.151, 10.205], [0.277, 10.936, 9.977], [0.748, 0.867, 0.549], [2.449, 6.608, 8.559], [6.668, 11.482, 4.161], [2.218, 5.83, 1.714], [4.162, 4.415, 8.565], [10.033, 4.04, 9.012], [4.86, 10.248, 1.513], [7.252, 6.749, 6.703], [10.454, 2.453, 2.698], [11.261, 9.526, 0.732], [7.764, 11.002, 10.701], [2.134, 1.781, 10.125], [1.471, 3.956, 9.093], [0.425, 0.163, 7.361], [6.387, 1.446, 11.272], [7.204, 5.488, 0.931], [3.504, 0.934, 0.788], [10.619, 6.535, 10.699], [3.874, 0.495, 3.83], [8.76, 2.212, 10.779], [10.707, 9.859, 3.306], [9.831, 4.394, 0.207], [7.131, 8.904, 3.045], [5.752, 2.396, 7.276], [9.465, 10.728, 5.822], [1.69, 9.152, 8.274], [4.062, 8.882, 9.643], [8.721, 8.786, 7.758], [4.739, 0.044, 6.279], [6.669, 10.322, 8.316]], "Te": [[0.852, 10.146, 2.04], [5.857, 5.598, 7.878], [3.847, 10.847, 0.04], [5.883, 1.447, 5.58], [10.643, 8.987, 4.959], [3.541, 10.565, 5.194], [11.071, 0.959, 10.753], [3.708, 5.032, 5.382], [0.615, 1.876, 6.197], [7.517, 8.543, 6.327], [8.722, 3.417, 3.073], [3.388, 5.605, 0.225], [6.045, 5.674, 2.585], [6.399, 1.751, 9.026], [0.817, 5.708, 8.849], [11.193, 10.314, 8.285]], "Ti": [[2.198, 2.241, 0.34], [11.484, 5.262, 0.512], [1.023, 6.748, 2.834], [0.434, 3.279, 2.675], [2.793, 1.986, 3.984]], "W": [[6.789, 6.875, 11.253], [6.134, 10.284, 2.94], [10.234, 8.032, 0.039], [3.276, 8.335, 8.207], [7.905, 0.891, 0.455], [9.177, 0.943, 5.785], [3.1, 2.988, 8.948], [8.022, 9.861, 9.306], [8.829, 4.058, 10.238], [11.492, 5.815, 5.579]]}}, "run_times": ["melt and quench on the learned potential PET-MAD-S 1.6 (with VASP's single points, to correct its pressure), 6 runs (100 to 103 atoms): 8,023 to 23,661 s each on 4 vCPUs (AMD EPYC).", "r²SCAN+rVV10 relaxation in VASP, 6 runs (100 to 103 atoms): 760 to 3,988 s each on 16 vCPUs (AMD EPYC, Intel Xeon).", "r²SCAN response to a field in VASP, 4 runs (100 to 103 atoms): 1,231 to 2,581 s each on 16 vCPUs (AMD EPYC, Intel Xeon).", "r²SCAN+rVV10 force constants in VASP, 4 runs (100 to 103 atoms): 506 to 927 s each on 16 vCPUs (AMD EPYC).", "r²SCAN+rVV10 elastic constants in VASP, 6 runs (100 to 103 atoms): 793 to 1,285 s each on 16 vCPUs (AMD EPYC, Intel Xeon).", "HSE06 levels in VASP, 4 runs (100 to 103 atoms): 298 to 370 s each on 16 vCPUs (AMD EPYC, Intel Xeon).", "r²SCAN optical spectrum in VASP, 4 runs (100 to 103 atoms): 464 to 681 s each on 16 vCPUs (AMD EPYC, Intel Xeon)."]}